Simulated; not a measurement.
{"step": "Rh(EtCp)(cod)* + H* → Rh(cod)* + EtCpH*", "abbreviations": {"EtCpH": "1-ethylcyclopentadiene, C7H10", "EtCp": "ethylcyclopentadienyl, C7H9", "cod": "1,5-cyclooctadiene, C8H12"}, "face": "Rh(100)", "about": "Part of a network of reactions for the thermal atomic layer deposition of Rh on itself. The slab was cut from the crystal at rev-vdW-DF2's lattice (a = 3.811 Å), and is 7.6 Å thick, with its lowest 60% of atoms held. In rev-vdW-DF2 its surface energy is 14% above that of the lowest face that was tried, (111). In rev-vdW-DF2's tests of this slab with Cl, CO and an adatom, a finer k-mesh than the energies' moved an energy of adsorption by up to 0.01 eV (0.6%), a wider cell (where the site was the same) by 0.007 eV (0.4%), and more held layers by 0.02 eV (1.1%), where the percentages are of those energies' mean size.", "method": "Plane-wave PAW DFT in our DFT code. rev-vdW-DF2 made the structures and vibrations, from starts that learned potentials proposed, and r²SCAN+rVV10, optB88-vdW and RPBE are single points on those structures. optB88-vdW is close kin to rev-vdW-DF2, so their agreement shows little, and RPBE has no dispersion, so it binds large fragments too weakly. A star marks what is adsorbed. Each fragment is alone in its cell on a clean face, where a film that grows is crowded and rough. Energies are electronic, with no zero-point energy unless they say so. The slab is Rh125, with its lowest 75 atoms held, in a cell of 1.82 nm² by 30 Å, with a dipole correction. Its k-mesh is 2×2 shifted for structures and 3×3 shifted for energies, which are extrapolated from a Gaussian smearing of 0.2 eV. Each energy had a search for lower electronic states. rev-vdW-DF2's also tested for a magnet, and the other methods have spin only where it found one. Wavenumbers are with the slab held still, so by the reduced mass the stretch of a bond to one of its atoms is too low, by up to about half where that atom is much the lighter. Reactants and products are each at their lowest found, and apart, from runs that aren't among those timed here. For a metal complex that any cycle doses, a whole silane, H2, O2, O3 and N2O, that is only among the forms in which it lands from the gas. Atoms count as bonded within 1.22 times the sum of their covalent radii plus 0.1 Å, and hollows of different stacking aren't told apart.", "search": "The learned potential PET-MAD began 64 scans, and refined the lowest. Another learned potential climbed from 32 copies of the lowest tops. DFT tried 4 of the lowest paths, and a lower one may exist. Moves between sites and conformers are taken to be faster than the step. One calculator jumped between all these structures, which is the likely cause of any warning on its trajectory's energy.", "known_errors": ["Against 15 barriers of small molecules on Ru, Rh, Ir and NiAl, derived from measurements (three are those of functionals that match molecular beams, one of them RPBE), the mean absolute error was 0.41 eV (46% of the mean size) in rev-vdW-DF2, 0.50 (55%) in r²SCAN+rVV10, 0.35 (39%) in optB88-vdW and 0.16 (18%) in RPBE. On average rev-vdW-DF2 put the 7 from the gas 0.56 eV (77%) too low, the 5 splittings on the surface 0.29 eV (31%) too low and the 3 recombinations 0.28 eV (22%) too high. In rev-vdW-DF2, 29 differences between them of over 0.2 eV (0.87 on average) were 58% off, and 86% had the right sign. So rev-vdW-DF2 missed our pass mark (0.2 eV and 25%, with differences under 50% off and 85% right in sign). RPBE met it. Trends between faces are barely tested. No measured case had a halogen, a precursor or a large ligand, or was on Mo or a silicide.", "In all 26 whole reactions that were checked against tabulated enthalpies (of metal halides, carbonyls and RuO₄), all four methods put the way from the gaseous precursor to the film too far uphill, by a mean 1.6 to 1.9 eV a molecule (47% to 57% of the mean size). Their spread doesn't show this error, and how it's shared among the steps is unknown.", "A random 162 steps were searched again on PET-MAD alone, about three times as hard and from another seed. In rev-vdW-DF2 its top was over 0.1 eV lower (about 14% of a typical barrier) in 24, and that much higher in 11. Only 10 of the lower ones were converged saddles that lead to the products, and those were at most 0.5 eV lower.", "As a test of the program alone, VASP made r²SCAN+rVV10 single points on the same structures for 1099 steps of smaller fragments without spin. Its barriers differed from our DFT code's by a mean 0.004 eV (0.6% of their mean size), and by at most 0.03."], "outcome": "On the lowest proposed path DFT couldn't converge this step's saddle, so the barrier is only an estimate, which may be too high or too low. The top is no stationary point: DFT relaxed it with its reacting coordinates held where PET-MAD's path was highest, and with springs on any other bond within the adsorbate that was about to part. Its distances from the slab were held too, as a first relaxation slid away from that point or was otherwise unsound. ", "reaction_energy_eV": {"rev-vdW-DF2": -1.81, "r²SCAN+rVV10": -1.89, "optB88-vdW": -1.86, "RPBE": -1.34, "range": "0.55 eV, 32% of their mean size (0.08 eV without RPBE)", "signs": "agree"}, "in_rev-vdW-DF2": {"apart": {"Rh(EtCp)(cod)*": "C to 1 Rh (×4)", "H*": "H to 2 Rh", "Rh(cod)*": "Rh to 4 Rh", "EtCpH*": "C to 1 Rh (×4)"}, "at_the_top": {"bonds_to_the_slab_Å": {"C9–Rh(s)": [2.12], "C10–Rh(s)": [2.23], "C12–Rh(s)": [2.13], "C14–Rh(s)": [2.1], "C16–Rh(s)": [2.1], "H38–Rh(s)": [1.73, 1.75]}, "own_bonds_Å": {"C2–C6": 1.52, "C6–C9": 1.52, "C9–C10": 1.47, "C10–C12": 1.45, "C12–C14": 1.47, "C9–C16": 1.5, "C14–C16": 1.49, "Rh1–C18": 2.09, "Rh1–C20": 2.09, "C18–C20": 1.43, "C20–C22": 1.52, "C22–C25": 1.55, "Rh1–C28": 2.1, "C25–C28": 1.51, "Rh1–C30": 2.11, "C28–C30": 1.42, "C30–C32": 1.52, "C18–C35": 1.51, "C32–C35": 1.54}, "bader_charge_e": -0.12, "bader_charges_e": {"Rh1": 0.33, "C2": 0.01, "C6": 0.06, "C9": -0.07, "C10": -0.13, "C12": -0.15, "C14": -0.09, "C16": -0.08, "C18": -0.07, "C20": -0.07, "C22": 0.05, "C25": 0.05, "C28": -0.07, "C30": -0.07, "C32": 0.03, "C35": 0.03}, "work_function_eV": {"clean": 5.37, "with_it": 3.98}, "d_band_centre_of_the_bonded_atoms_when_clean_eV": -1.69, "moment_of_the_cell_μB": 0.48, "largest_move_of_a_slab_atom_Å": 0.12}}, "notes": ["Rh(EtCp)(cod)* is taken as it lands from the gas, with no full bond from its Rh to the slab. A form with one may be much lower, and may be the one in which it lands on another face.", "Whatever has over nine atoms other than H is in a wider cell than the rest. Each energy is taken against its own cell's clean slab."], "doubts": ["Some of these results are doubtful; see the notes after them."], "notes_on_the_results": {"doubts": ["The top has a moment in r²SCAN+rVV10 that differs from rev-vdW-DF2's by over 2 μB, so that energy may include the slab's own magnetism.", "The top had the program's warning on its electronic state: unconfirmed state."]}, "run_times": ["a search for a fragment's poses with the learned potential PET-MAD (162 atoms): 2,110 s on 16 vCPUs (AMD EPYC).", "a search for a step's saddles with the learned potential PET-MAD (163 atoms): 8,749 s on 16 vCPUs (Intel Xeon).", "rev-vdW-DF2 search for a saddle and its ends in our DFT code, with the learned potential PET-MAD choosing the steps (163 atoms): 32,701 s on 16 vCPUs (AMD EPYC).", "rev-vdW-DF2 relaxation of a slab in our DFT code (125 atoms): 209 s on 16 vCPUs (Intel Xeon).", "a run of our DFT code that needed more memory (125 atoms): 249 s on 16 vCPUs (AMD EPYC).", "rev-vdW-DF2 single point on a slab in our DFT code, with a search for lower electronic states, 2 runs (125 to 163 atoms): 926 to 1,079 s each on 32 vCPUs (Intel Xeon).", "r²SCAN+rVV10 single point on a slab in our DFT code, with a search for lower electronic states (125 atoms): 852 s on 16 vCPUs (Intel Xeon).", "optB88-vdW single point on a slab in our DFT code, with a search for lower electronic states (125 atoms): 173 s on 16 vCPUs (AMD EPYC).", "RPBE single point on a slab in our DFT code, with a search for lower electronic states (125 atoms): 144 s on 16 vCPUs (AMD EPYC).", "rev-vdW-DF2 single point on a slab in our DFT code, with a search for lower electronic states (125 atoms): 90 s on 16 vCPUs (AMD EPYC).", "searches for saddles and their ends with a learned potential, and not DFT (163 atoms): 21 s on one shared H100.", "rev-vdW-DF2 relaxation of a held top in our DFT code, with the learned potential PET-MAD choosing the steps (163 atoms): 1,565 s on 16 vCPUs (Intel Xeon).", "r²SCAN+rVV10 single point on a slab in our DFT code, with a search for lower electronic states (163 atoms): 6,564 s on 32 vCPUs (AMD EPYC).", "optB88-vdW single point on a slab in our DFT code, with a search for lower electronic states (163 atoms): 1,608 s on 32 vCPUs (Intel Xeon).", "RPBE single point on a slab in our DFT code, with a search for lower electronic states (163 atoms): 287 s on 32 vCPUs (AMD EPYC).", "rev-vdW-DF2 force constants of an adsorbate by finite differences in our DFT code, 7 runs (163 atoms): 3,949 to 6,465 s each on 16 vCPUs (Intel Xeon)."]}